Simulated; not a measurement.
{"formula": "KVF3", "space_group": "Pm-3m", "property": "magnetic ordering temperature, exchange couplings and magnons", "method": {"name": "r²SCAN+U (U = 1 eV on V) fit to collinear orders' energies, with a classical Monte Carlo", "program": "The DFT code and UppASD 6.0.2", "known_error": "On oxides and fluorides with a U it was mostly too low, and came within a quarter of the measured ordering temperature for 7 of 9 in our first test but only 1 of 11 in a second, where it gave 0.1 to 2 times the measured one, and it was far too high for a ferromagnetic iodide."}, "notes": ["The couplings are from the energies of collinear orders, with the relaxed crystal held. 14 runs were made, in cells of up to 20 atoms. The k-meshes have 32 to 72 points.", "The magnons are from linear spin-wave theory without anisotropy.", "The Curie–Weiss temperature is much rougher than an ordering temperature, and can have the wrong sign where couplings compete.", "A coupling's neighbours are the number of such pairs that an atom of its first site has, on average.", "With the same couplings, quantum spins S would have mean-field and Curie–Weiss temperatures (S + 1)/S times as large as these classical ones.", "With a U the couplings and magnons may still be too strong. Classical spins order too low, which can hide that in the temperature.", "The remaining notes are on the crystal's structure and ground state.", "In our tests on five chlorides and bromides, the gap in r²SCAN with a U was up to 1.5 eV too narrow. We have tested no fluoride, whose gap may be several eV too narrow.", "r²SCAN+U can choose the wrong magnetic order, or give one to a crystal that really has none."], "structure": {"cell": {"a": 4.138}, "sites": [["K", "1a", 0, 0, 0], ["V", "1b", 0.5, 0.5, 0.5], ["F", "3c", 0, 0.5, 0.5]], "relaxed_in": "r²SCAN+U (U = 1 eV on V)", "starting_structure": "a measured one from the Crystallography Open Database"}, "values": {"neel_temperature_K": 101, "mean_field_temperature_K": 140, "curie_weiss_temperature_K": -142, "model_keeps_the_order": true, "magnon_bandwidth_meV": 24, "fastest_magnon_speed_km_per_s": 8.7, "mean_spins_with_what_they_induce_μB": {"V": 3.0}, "chief_couplings": [{"pair": "V–V", "distance_Å": 4.14, "neighbours": 6, "spins": "opposed", "J_meV": -6.07}, {"pair": "V–V", "distance_Å": 5.85, "neighbours": 12, "spins": "parallel", "J_meV": 0.0}, {"pair": "V–V", "distance_Å": 8.28, "neighbours": 6, "spins": "parallel", "J_meV": -0.02}]}, "measured": ["Measured: Curie-Weiss temperature -220 K (cubic perovskite, magnetic susceptibility).", "Measured: Néel temperature 120 K (perovskite)."], "ground_state": {"method": "r²SCAN+U", "program": "dft", "energy_above_hull_meV_per_atom": 0, "magnetic_order": "antiferromagnetic"}, "notes_on_the_results": {"notes": ["They are fitted to E = −Σ J e·e over pairs of unit vectors, so a positive J favours parallel spins. There are 4 couplings, out to 8.3 Å, which take in those of longer bonds. Of the couplings, 1 is too small to tell from none, and taken as none. The fit misses the energies by 0.01 meV per spin, where those energies span 36 meV per spin.", "All of one atom's couplings add up to: V +36.2 meV. In such a sum each counts as positive where it favours this order. In the model, parallel spins lie 36 meV per spin above this order, with the structure held.", "In the model this order is stable against every small turn, so no spiral, canting or other order lies lower."]}, "run_times": {"this_property": ["r²SCAN+U single point, 14 runs (spin-polarised): from 6 s (10 atoms, 4×4×4 k-mesh) to 18 s (20 atoms, 32 k-points) on 4 vCPUs (AMD EPYC), summing to 2.4 min.", "UppASD, classical Heisenberg Monte Carlo temperature scan with the model's ground state and spin waves (2 spins and 24 couplings per cell, supercells of some thousands of spins): 31 s on 16 vCPUs (AMD EPYC).", "Together these used 18 vCPU-minutes."]}}